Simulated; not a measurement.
{"material": "amorphous Al₆₄Ti₂₀Si₁₆ oxide", "family": "amorphous high-κ oxides", "design": {"base": "Al", "second": "Si", "second_percent": 16, "third": "Ti", "third_percent": 20, "fourth": null, "fourth_percent": 0, "nitrogen": 0}, "nominal_atomic_percent": {"Al": 23.88, "O": 62.69, "Si": 5.97, "Ti": 7.46}, "method": "One cell of this glass, which learned potentials quenched from the melt and DFT then relaxed. One cell's values scatter about the glass's. Springs kept the hot anions from pairing. So fast a quench leaves more disorder than a real glass has, and the composition may really crystallise or unmix. VASP then calculated the cells in r²SCAN+rVV10 at one k-point, without spin. A cell counts as relaxed if no force is over 0.15 eV/Å. A learned potential proposes how the ions follow a strain or a field, and directions in which it slides are pinned. That can leave one cell's modulus a fifth too high. The moduli are Voigt's averages, an upper bound. Neighbours are counted within 1.32 times the cation's usual distance to its three nearest anions, and their means are over the cations. The mean bond length averages each kind of bond's median. The formation energy is from the elements' crystals and molecules, whose runs had their own cutoff and k-meshes, with no correction. The electrons' responses are plain r²SCAN's. The spectrum is of independent electrons on a finer mesh, with the empty bands raised by HSE06's shift. Tauc's line is fitted where α is 30,000 to 200,000 per cm, and no gap is given where it ends well below the cells' lowest transitions. The index is at 633 nm, from ε∞ in a finite field, with that spectrum's dispersion.", "check_against_measurements": {"summary": "Against measurements on dense films and bulk glasses of oxides and oxynitrides, this method's mean error, and its root-mean-square error in a change, were: density 1% low and 5% (45 cases); Young's modulus 18% low and 21% (29 cases); index 1% high and 3% (34 cases); dielectric constant κ 3% low and 37% (76 cases); Tauc gap 13% low and 23% (31 cases, and 1 with no value). Over amorphous materials of all sorts, they were 1% high and 2% for 50 bond lengths, and 1% high and 13% for 53 coordination numbers. No formation energy or thermal conductivity was compared.", "properties": {"density": {"bar": "met", "least_change_taken_as_resolved": "12%"}, "Young's modulus": {"bar": "missed, with an error in a change of 21% (23% among films), against a bar of 11% and 64% for predicting no change", "least_change_taken_as_resolved": "26%"}, "refractive index": {"bar": "missed, with an error in a change of 4.1% among films, against a bar of 3.5% and 19% for predicting no change", "least_change_taken_as_resolved": "7%"}, "dielectric constant κ": {"bar": "missed, with an error in a change of 37% (45% among films), against a bar of 15% and 90% for predicting no change", "least_change_taken_as_resolved": "57%"}, "Tauc gap": {"bar": "missed, with an error in a change of 23%, against a bar of 9% and 39% for predicting no change", "least_change_taken_as_resolved": "26%"}, "mean bond length": {"bar": "missed, with an error in a change of 2.7% among films, against a bar of 2% and 22% for predicting no change", "least_change_taken_as_resolved": "4%"}, "mean coordination number": {"bar": "missed, with an error in a change of 13% (15% among films), against a bar of 10% and 69% for predicting no change", "least_change_taken_as_resolved": "17%"}}}, "atoms_in_the_cell": {"Al": 24, "O": 64, "Si": 6, "Ti": 8}, "density_g_per_cm3": 3.39, "youngs_modulus_gpa": 153.592, "mean_coordination": 4.895, "mean_bond_length_angstrom": 1.832, "formation_energy_ev_per_atom": -3.173, "bulk_modulus_gpa": 124.395, "shear_modulus_gpa": 59.338, "failures": [], "structure_from_the_learned_potential": {"cubic_cell_side_angstrom": 10.292, "positions_angstrom": {"Al": [[6.154, 1.119, 3.023], [3.767, 4.413, 6.543], [0.167, 5.215, 2.997], [9.026, 4.472, 8.838], [7.074, 8.25, 3.475], [2.253, 0.871, 7.751], [8.772, 10.163, 4.63], [6.174, 6.416, 8.547], [1.458, 5.104, 7.782], [2.116, 3.345, 4.43], [4.517, 1.394, 5.339], [1.11, 8.332, 2.725], [5.556, 8.628, 6.401], [7.416, 5.244, 2.76], [3.316, 1.643, 1.929], [5.594, 0.984, 8.037], [9.681, 4.414, 5.734], [6.797, 3.945, 6.987], [2.951, 7.199, 5.625], [6.805, 9.063, 9.288], [3.385, 2.91, 9.321], [1.998, 9.659, 5.165], [9.808, 9.636, 0.35], [7.837, 2.147, 5.11]], "O": [[0.319, 6.811, 2.107], [8.041, 3.775, 5.717], [7.221, 10.002, 3.661], [7.275, 1.488, 1.67], [0.558, 4.486, 1.373], [2.498, 2.539, 0.578], [6.479, 5.532, 4.111], [6.54, 8.055, 7.809], [2.376, 5.564, 6.219], [2.754, 0.784, 5.994], [5.515, 8.414, 2.561], [6.188, 2.041, 4.553], [6.557, 7.182, 10.101], [4.462, 0.598, 3.581], [3.644, 3.127, 5.317], [5.223, 9.914, 9.41], [8.332, 0.764, 6.118], [8.186, 8.825, 0.25], [2.148, 8.472, 6.64], [2.496, 9.789, 8.907], [1.124, 7.814, 4.51], [4.651, 5.02, 1.928], [2.778, 7.675, 2.383], [0.569, 3.323, 5.152], [2.642, 5.808, 0.592], [8.813, 8.321, 4.422], [3.558, 0.019, 1.143], [9.751, 0.86, 9.782], [8.89, 4.312, 2.957], [6.341, 7.743, 5.048], [5.468, 4.988, 6.311], [1.947, 4.862, 3.424], [4.531, 5.988, 8.841], [4.015, 6.207, 4.307], [0.61, 4.473, 9.33], [9.812, 5.883, 4.687], [9.003, 6.13, 10.172], [3.883, 1.518, 8.38], [0.369, 8.35, 9.796], [1.419, 2.161, 8.669], [3.725, 8.017, 10.216], [1.891, 6.637, 8.698], [6.9, 4.118, 1.506], [7.335, 5.069, 8.257], [7.334, 0.341, 8.547], [10.003, 5.085, 7.297], [4.556, 7.167, 6.446], [9.924, 7.751, 6.782], [4.93, 3.493, 9.983], [8.953, 1.614, 3.76], [8.953, 3.345, 0.056], [10.262, 9.601, 2.052], [0.0, 1.936, 1.666], [4.91, 2.41, 2.065], [2.944, 4.073, 8.053], [5.966, 2.489, 7.216], [7.761, 6.95, 2.183], [2.006, 9.886, 3.267], [2.121, 2.066, 3.202], [0.265, 0.023, 4.82], [3.605, 8.724, 4.729], [5.289, 0.058, 6.479], [8.85, 2.79, 7.957], [0.426, 0.023, 7.535]], "Si": [[3.292, 6.607, 9.598], [7.98, 7.19, 0.562], [9.954, 7.442, 5.205], [5.467, 6.271, 5.14], [5.346, 3.726, 1.198], [3.704, 9.599, 9.958]], "Ti": [[8.53, 2.724, 1.737], [0.555, 0.933, 3.165], [0.58, 2.638, 10.218], [3.963, 9.122, 2.967], [0.686, 5.928, 0.362], [0.868, 8.587, 7.988], [9.002, 1.054, 7.98], [3.243, 5.878, 2.566]]}}, "structure_relaxed_by_dft": {"cubic_cell_side_angstrom": 10.288, "positions_angstrom": {"Al": [[6.149, 1.119, 3.02], [3.766, 4.41, 6.551], [0.171, 5.204, 3.009], [9.026, 4.473, 8.833], [7.069, 8.246, 3.466], [2.255, 0.864, 7.736], [8.766, 10.157, 4.617], [6.175, 6.416, 8.538], [1.46, 5.112, 7.781], [2.119, 3.341, 4.434], [4.506, 1.386, 5.331], [1.103, 8.33, 2.719], [5.579, 8.629, 6.4], [7.422, 5.236, 2.773], [3.313, 1.637, 1.934], [5.601, 0.988, 8.031], [9.679, 4.405, 5.743], [6.791, 3.956, 6.981], [2.952, 7.203, 5.625], [6.802, 9.064, 9.292], [3.393, 2.905, 9.316], [1.992, 9.656, 5.155], [9.788, 9.635, 0.354], [7.826, 2.148, 5.114]], "O": [[0.327, 6.8, 2.112], [8.037, 3.777, 5.717], [7.221, 9.999, 3.641], [7.265, 1.494, 1.667], [0.562, 4.478, 1.386], [2.5, 2.522, 0.567], [6.472, 5.522, 4.114], [6.55, 8.054, 7.811], [2.38, 5.569, 6.223], [2.749, 0.783, 5.982], [5.512, 8.394, 2.548], [6.179, 2.036, 4.552], [6.547, 7.171, 10.102], [4.454, 0.596, 3.572], [3.645, 3.125, 5.322], [5.222, 9.916, 9.404], [8.326, 0.759, 6.112], [8.174, 8.82, 0.259], [2.149, 8.478, 6.637], [2.492, 9.784, 8.901], [1.125, 7.814, 4.504], [4.649, 5.032, 1.923], [2.768, 7.682, 2.373], [0.571, 3.315, 5.157], [2.635, 5.809, 0.594], [8.81, 8.315, 4.421], [3.553, 0.02, 1.141], [9.739, 0.858, 9.776], [8.893, 4.301, 2.963], [6.344, 7.745, 5.038], [5.461, 4.996, 6.315], [1.95, 4.857, 3.434], [4.533, 5.981, 8.838], [4.006, 6.213, 4.302], [0.615, 4.475, 9.334], [9.814, 5.873, 4.694], [9.0, 6.126, 10.173], [3.881, 1.514, 8.367], [0.361, 8.357, 9.791], [1.405, 2.15, 8.652], [3.726, 8.014, 10.216], [1.892, 6.646, 8.693], [6.899, 4.116, 1.517], [7.341, 5.074, 8.248], [7.336, 0.339, 8.543], [10.003, 5.081, 7.299], [4.558, 7.182, 6.442], [9.931, 7.738, 6.784], [4.933, 3.487, 9.982], [8.946, 1.618, 3.761], [8.953, 3.35, 0.055], [10.242, 9.59, 2.054], [0.007, 1.93, 1.66], [4.902, 2.418, 2.074], [2.938, 4.07, 8.058], [5.98, 2.495, 7.23], [7.765, 6.944, 2.193], [1.999, 9.893, 3.247], [2.122, 2.07, 3.207], [0.264, 0.02, 4.809], [3.587, 8.724, 4.714], [5.29, 0.061, 6.47], [8.868, 2.787, 7.952], [0.428, 0.019, 7.524]], "Si": [[3.294, 6.605, 9.596], [7.969, 7.182, 0.569], [9.952, 7.437, 5.203], [5.463, 6.276, 5.137], [5.342, 3.733, 1.205], [3.703, 9.596, 9.954]], "Ti": [[8.528, 2.723, 1.734], [0.55, 0.941, 3.158], [0.58, 2.625, 10.199], [3.958, 9.116, 2.954], [0.681, 5.912, 0.371], [0.873, 8.584, 7.986], [9.006, 1.048, 7.966], [3.235, 5.885, 2.568]]}}, "run_times": ["melt and quench on the learned potential PET-MAD-S 1.6 (with VASP's single points, to correct its pressure), 6 runs (99 to 102 atoms): 3,537 to 7,525 s each on 4 vCPUs (AMD EPYC, Intel Xeon).", "r²SCAN+rVV10 relaxation in VASP, 6 runs (99 to 102 atoms): 273 to 1,235 s each on 16 vCPUs (AMD EPYC, Intel Xeon).", "r²SCAN response to a field in VASP, 4 runs (99 to 102 atoms): 987 to 1,408 s each on 16 vCPUs (AMD EPYC).", "r²SCAN+rVV10 force constants in VASP, 4 runs (99 to 102 atoms): 800 to 882 s each on 16 vCPUs (AMD EPYC).", "r²SCAN+rVV10 elastic constants in VASP, 6 runs (99 to 102 atoms): 700 to 1,340 s each on 16 vCPUs (AMD EPYC, Intel Xeon).", "HSE06 levels in VASP, 4 runs (99 to 102 atoms): 145 to 202 s each on 16 vCPUs (AMD EPYC, Intel Xeon).", "r²SCAN optical spectrum in VASP, 4 runs (99 to 102 atoms): 495 to 1,287 s each on 16 vCPUs (AMD EPYC)."]}